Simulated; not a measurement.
{"material": "amorphous SiO₂/largely crystalline HfO₂ with an oxide layer of 50% Nd and 50% U, at 3.6×10¹⁴ cations/cm²", "family": "thinner and thicker dipole layers between amorphous silica and largely crystalline hafnia", "design": {"dopant": "U", "codopant": "Nd", "share": 50, "cations": 4}, "added_cations_1e14_per_cm2": {"Nd": 1.81, "U": 1.81}, "method": "Learned potentials made this structure. NEP89 quenched the two films, and PET-MAD relaxed them, and then, with every mass set to 25 u, melted the middle of the stack at 5000 K, held it at 3200 K for 4.5 ps, cooled it to 1400 K in 9 ps and then to 100 K, and relaxed it. r²SCAN in our DFT code at 500 eV (PAW, Γ point, dipole correction) then relaxed it for up to 12 steps, towards 0.12 eV/Å. Atoms tagged 0 stayed where the potentials put them, and those tagged 2 moved as one body. The undoped stacks' and crystalline oxides' values were calculated beforehand in our DFT code, with the same PAW files. A threshold shift is the vacuum step of a blank, which is the same stack with a layer of HfO₂, less this stack's. The learned potential is poor for open 4f shells, so it melted La in place of Nd, and only the DFT relaxation tells the two apart. There Nd is trivalent, with its 4f electrons held in the core, so their levels are left out of the gap. The blank's layer has as many cations as this one. What HSE06 adds to the blank is taken from a blank with eight. No cell was tested for whether bonds still join the silica to the hafnia.", "check_against_measurements": "At this dose the method failed its check. With La, Al and Y, mean shifts from the blank were 0.165 V off, where predicting no shift gives 0.166, though the three came out in the measured order. From the stack with no layer, which wasn't the check's zero, they were 0.05 V off. The measured values were interpolated or scaled from other doses, and the other elements and quantities are unchecked at this one. No measured shift was compared for Nd. No measured shift was compared for U.", "limits": "There is no silicon channel, gate metal or fixed charge, and the layer was put at the interface by hand. The potentials have no explicit long-range electrostatics. PET-MAD's energies favour large dipoles more than r²SCAN's do, so it probably exaggerates differences between layers. The slab's free faces can set its gap. The melt's height is fixed by an assumed volume for each oxide, which the added thickness mostly repeats.", "note": "This is one small glass. Its step scatters from glass to glass by 0.6 to 1.2 V, depending on the layer, so only the mean of many is a prediction. A state's shares are as our DFT code divides it among the atoms, and another division would give other shares.", "caution": "Some of these results are doubtful; see the notes after them.", "zero_of_the_shifts": "The blank only adds HfO₂ to HfO₂, which should shift nothing, yet its vacuum step lies 0.21 ± 0.05 V from that of the stack with no layer, for an unknown cause. So the zero of these shifts is unsure by about that much, and those from the blank were mostly more negative than the measured ones.", "threshold_shift_of_all_cells_V": {"mean": -0.228, "standard_error": 0.063, "cells": 125, "mean_from_the_stack_with_no_layer": -0.016}, "r2SCAN": {"vacuum_step_hafnia_less_silica_eV": -1.486, "slab_gap_eV": 1.33, "highest_filled_state_shares": {"Si": 0.03, "O": 0.93, "Hf": 0.0, "Nd": 0.01, "U": 0.03}, "lowest_empty_state_shares": {"Si": 0.0, "O": 0.1, "Hf": 0.0, "Nd": 0.0, "U": 0.9}, "threshold_shift_V": -0.73, "largest_force_left_eV_per_angstrom": 0.076, "dopants": {"Nd": {"effective_coordination_number": 6.4, "oxygen_bond_angstrom": 2.443, "share_of_its_oxygens_on_Si": 0.77, "share_of_its_oxygens_on_Hf": 0.31}, "U": {"effective_coordination_number": 5.1, "oxygen_bond_angstrom": 2.06, "share_of_its_oxygens_on_Si": 0.67, "share_of_its_oxygens_on_Hf": 0.25}}, "Si_O_Si_bridges": 39, "oxygens_on_one_Si": 17, "O_O_bonds": 0}, "structure_from_the_learned_potentials": {"cell_angstrom": [10.5, 10.5, 28.0], "elements": "Si O Si Si Si O O Si O O Si O O O O O Si O Si O O O O Si O Si Si O O O O Si O O O Si Si Si O O O Si Si Si Si O Si O O O O O O Si O O Si O O O O O O O O O Si O O Si O O Hf Hf O O O O Hf O Hf O O O O O O O Hf O O O O Hf Hf O O O Hf Hf O O Hf Hf O O O Hf O O O O O O O Hf Hf O Hf O O O O O O O O Hf O Hf O Hf Hf O O Hf O Hf O Hf O Hf Hf O Nd O O Nd U U O O O O O O O", "tags": "0001010000011000011101010110001101000011101101101010110000110100111010112122212111221112112122221221222122112211222122111122111212112112212211111111111111111", "positions_angstrom": [[4.517, 4.554, 6.051], [3.075, 4.313, 6.744], [4.161, 9.939, 6.068], [7.597, 7.488, 13.165], [8.043, 7.101, 6.134], [3.898, 0.194, 10.134], [4.951, 3.144, 5.395], [3.866, 0.668, 8.549], [1.1, 3.578, 8.411], [8.564, 9.489, 8.5], [5.426, 1.963, 6.412], [7.501, 0.286, 15.916], [7.509, 3.094, 15.533], [9.339, 2.092, 8.139], [1.422, 2.11, 6.304], [8.844, 5.83, 5.537], [1.598, 0.598, 6.884], [5.162, 10.212, 13.221], [4.607, 1.139, 13.6], [6.656, 8.802, 9.957], [9.036, 8.365, 6.196], [9.267, 8.204, 10.577], [6.899, 2.22, 6.977], [0.575, 3.265, 14.118], [2.257, 0.732, 8.363], [5.759, 7.618, 10.558], [8.188, 9.322, 10.041], [7.51, 6.721, 7.631], [4.508, 1.939, 7.765], [8.569, 0.456, 6.242], [8.267, 0.056, 11.104], [8.628, 10.346, 12.715], [5.689, 4.797, 7.158], [2.109, 4.09, 13.942], [2.621, 10.382, 5.849], [6.006, 6.187, 7.93], [9.541, 4.578, 6.253], [8.461, 1.982, 6.758], [2.751, 9.858, 12.569], [5.69, 6.348, 9.523], [1.756, 8.801, 10.496], [9.264, 9.726, 7.032], [3.211, 3.667, 12.521], [2.836, 4.949, 15.276], [1.624, 3.633, 6.858], [10.172, 9.81, 12.742], [7.344, 1.568, 14.907], [5.227, 0.574, 5.597], [6.477, 7.136, 11.938], [0.638, 4.596, 5.994], [0.516, 5.849, 11.119], [5.017, 7.252, 7.209], [2.029, 3.706, 11.409], [3.128, 9.495, 11.001], [9.304, 4.631, 7.886], [4.519, 5.859, 5.06], [5.155, 7.275, 5.583], [0.322, 10.137, 7.077], [9.079, 6.917, 12.974], [3.415, 1.046, 14.759], [6.736, 7.377, 5.199], [1.574, 7.516, 13.168], [4.384, 8.617, 5.162], [4.37, 9.854, 7.708], [7.691, 9.113, 13.247], [9.955, 3.544, 10.355], [0.477, 4.277, 11.402], [8.979, 3.137, 5.736], [3.677, 6.208, 14.834], [10.008, 3.449, 8.771], [3.818, 2.164, 12.575], [10.317, 3.807, 12.815], [3.723, 2.863, 21.42], [2.016, 6.46, 18.796], [8.966, 1.452, 20.934], [3.725, 1.491, 22.894], [1.976, 3.981, 21.118], [3.733, 2.524, 19.301], [0.224, 2.866, 21.415], [7.33, 0.06, 18.748], [5.413, 1.126, 18.828], [0.035, 3.83, 15.47], [5.472, 1.452, 20.934], [3.721, 6.75, 22.865], [5.276, 10.342, 17.233], [0.195, 7.843, 19.229], [5.685, 5.059, 17.101], [1.978, 9.238, 21.106], [5.551, 6.496, 18.691], [5.524, 2.556, 17.467], [7.224, 4.311, 22.938], [0.347, 5.351, 18.84], [3.72, 4.308, 22.94], [0.226, 8.121, 21.386], [5.472, 5.459, 22.504], [8.972, 3.978, 21.123], [0.044, 0.059, 18.702], [3.729, 9.547, 22.924], [8.976, 0.196, 22.512], [0.312, 9.003, 17.443], [5.471, 3.979, 21.128], [0.226, 4.311, 22.933], [7.226, 8.117, 21.39], [3.864, 3.731, 17.605], [0.223, 6.751, 22.858], [5.469, 6.706, 20.912], [0.836, 1.672, 14.142], [8.909, 6.575, 18.733], [5.481, 9.235, 21.109], [1.976, 6.71, 20.908], [3.242, 9.029, 15.36], [3.734, 5.321, 18.854], [7.221, 1.493, 22.895], [0.228, 9.548, 22.924], [0.225, 1.492, 22.885], [8.961, 1.303, 18.925], [3.728, 8.118, 21.388], [7.221, 6.751, 22.866], [7.33, 3.82, 17.6], [5.463, 7.872, 17.152], [8.921, 5.136, 17.273], [9.08, 2.546, 17.433], [8.968, 6.707, 20.908], [7.23, 9.548, 22.929], [6.694, 6.914, 14.382], [3.761, 7.846, 19.198], [0.245, 2.573, 19.321], [1.975, 5.459, 22.497], [8.918, 8.192, 17.269], [7.221, 2.865, 21.421], [1.998, 2.696, 17.43], [7.041, 9.256, 17.236], [8.973, 5.459, 22.499], [3.599, 0.036, 19.025], [7.176, 7.87, 19.153], [5.478, 0.197, 22.513], [1.979, 1.454, 20.932], [0.181, 3.86, 17.451], [8.976, 9.236, 21.107], [1.979, 0.197, 22.51], [1.938, 7.816, 17.341], [1.924, 1.236, 18.789], [3.678, 9.109, 17.486], [7.228, 5.346, 19.08], [5.877, 4.674, 14.53], [1.956, 10.425, 17.09], [8.301, 1.173, 13.608], [4.436, 8.04, 13.613], [0.279, 7.841, 11.884], [1.823, 10.367, 14.668], [4.384, 4.708, 12.663], [4.296, 8.234, 11.038], [7.26, 2.593, 19.312], [2.065, 5.123, 16.714], [3.924, 3.762, 15.565], [0.298, 9.362, 15.384], [5.865, 1.966, 14.228]]}, "structure_after_r2SCAN": {"cell_angstrom": [10.5, 10.5, 28.0], "elements": "Si O Si Si Si O O Si O O Si O O O O O Si O Si O O O O Si O Si Si O O O O Si O O O Si Si Si O O O Si Si Si Si O Si O O O O O O Si O O Si O O O O O O O O O Si O O Si O O Hf Hf O O O O Hf O Hf O O O O O O O Hf O O O O Hf Hf O O O Hf Hf O O Hf Hf O O O Hf O O O O O O O Hf Hf O Hf O O O O O O O O Hf O Hf O Hf Hf O O Hf O Hf O Hf O Hf Hf O Nd O O Nd U U O O O O O O O", "tags": "0001010000011000011101010110001101000011101101101010110000110100111010112122212111221112112122221221222122112211222122111122111212112112212211111111111111111", "positions_angstrom": [[4.517, 4.554, 6.051], [3.075, 4.313, 6.744], [4.161, 9.939, 6.068], [7.722, 7.397, 13.138], [8.043, 7.101, 6.134], [3.939, 0.165, 10.123], [4.951, 3.144, 5.395], [3.866, 0.668, 8.549], [1.1, 3.578, 8.411], [8.564, 9.489, 8.5], [5.426, 1.963, 6.412], [7.705, 0.193, 15.851], [7.702, 3.002, 15.448], [9.339, 2.092, 8.139], [1.422, 2.11, 6.304], [8.844, 5.83, 5.537], [1.598, 0.598, 6.884], [5.357, 10.073, 13.144], [4.82, 1.002, 13.528], [6.73, 8.769, 9.962], [9.036, 8.365, 6.196], [9.342, 8.099, 10.518], [6.899, 2.22, 6.977], [0.8, 3.129, 14.072], [2.257, 0.732, 8.363], [5.85, 7.577, 10.546], [8.275, 9.249, 10.04], [7.51, 6.721, 7.631], [4.508, 1.939, 7.765], [8.569, 0.456, 6.242], [8.394, -0.035, 11.109], [8.795, 10.229, 12.697], [5.689, 4.797, 7.158], [2.326, 3.954, 13.879], [2.621, 10.382, 5.849], [6.006, 6.187, 7.93], [9.541, 4.578, 6.253], [8.461, 1.982, 6.758], [2.9, 9.764, 12.565], [5.726, 6.314, 9.526], [1.863, 8.732, 10.477], [9.264, 9.726, 7.032], [3.406, 3.525, 12.457], [3.064, 4.808, 15.205], [1.624, 3.633, 6.858], [10.335, 9.667, 12.69], [7.542, 1.468, 14.841], [5.227, 0.574, 5.597], [6.576, 7.097, 11.92], [0.638, 4.596, 5.994], [0.69, 5.739, 11.1], [5.017, 7.252, 7.209], [2.204, 3.593, 11.356], [3.229, 9.434, 10.981], [9.304, 4.631, 7.886], [4.519, 5.859, 5.06], [5.155, 7.275, 5.583], [0.322, 10.137, 7.077], [9.194, 6.799, 12.901], [3.663, 0.898, 14.734], [6.736, 7.377, 5.199], [1.72, 7.417, 13.075], [4.384, 8.617, 5.162], [4.37, 9.854, 7.708], [7.866, 9.009, 13.266], [10.028, 3.502, 10.361], [0.643, 4.159, 11.366], [8.979, 3.137, 5.736], [3.916, 6.05, 14.741], [10.008, 3.449, 8.771], [3.977, 2.009, 12.526], [10.518, 3.67, 12.785], [3.966, 2.675, 21.327], [2.268, 6.287, 18.705], [9.21, 1.264, 20.842], [3.969, 1.302, 22.802], [2.219, 3.793, 21.025], [3.974, 2.342, 19.204], [0.468, 2.678, 21.322], [7.578, -0.113, 18.651], [5.658, 0.958, 18.737], [0.264, 3.707, 15.416], [5.715, 1.264, 20.841], [3.964, 6.562, 22.772], [5.511, 10.183, 17.15], [0.432, 7.675, 19.135], [5.918, 4.905, 17.0], [2.222, 9.049, 21.013], [5.792, 6.327, 18.606], [5.767, 2.393, 17.381], [7.467, 4.123, 22.846], [0.602, 5.182, 18.778], [3.964, 4.12, 22.847], [0.47, 7.933, 21.293], [5.715, 5.271, 22.411], [9.215, 3.79, 21.03], [0.284, -0.096, 18.586], [3.973, 9.359, 22.831], [9.22, 0.008, 22.419], [0.549, 8.835, 17.367], [5.715, 3.79, 21.035], [0.469, 4.123, 22.84], [7.47, 7.929, 21.298], [4.114, 3.566, 17.524], [0.466, 6.562, 22.765], [5.712, 6.518, 20.819], [1.074, 1.541, 14.104], [9.147, 6.423, 18.647], [5.724, 9.047, 21.016], [2.219, 6.522, 20.815], [3.458, 8.859, 15.265], [3.982, 5.143, 18.78], [7.464, 1.305, 22.803], [0.471, 9.36, 22.831], [0.469, 1.304, 22.792], [9.195, 1.136, 18.832], [3.971, 7.93, 21.295], [7.464, 6.563, 22.774], [7.569, 3.667, 17.525], [5.707, 7.72, 17.083], [9.169, 4.989, 17.209], [9.305, 2.396, 17.346], [9.211, 6.519, 20.816], [7.474, 9.36, 22.837], [6.799, 6.81, 14.332], [4.01, 7.667, 19.109], [0.481, 2.4, 19.222], [2.218, 5.271, 22.404], [9.154, 8.05, 17.181], [7.464, 2.676, 21.328], [2.244, 2.544, 17.345], [7.279, 9.104, 17.136], [9.217, 5.27, 22.406], [3.832, -0.143, 18.939], [7.42, 7.696, 19.066], [5.722, 0.008, 22.42], [2.223, 1.266, 20.84], [0.414, 3.705, 17.395], [9.219, 9.048, 21.014], [2.222, 0.008, 22.417], [2.183, 7.667, 17.268], [2.17, 1.075, 18.692], [3.931, 8.938, 17.413], [7.462, 5.172, 18.999], [6.048, 4.55, 14.494], [2.201, 10.274, 16.982], [8.526, 1.076, 13.567], [4.571, 7.892, 13.502], [0.391, 7.726, 11.812], [2.058, 10.236, 14.627], [4.609, 4.535, 12.595], [4.388, 8.173, 11.03], [7.496, 2.412, 19.22], [2.308, 4.991, 16.645], [4.145, 3.613, 15.482], [0.529, 9.242, 15.317], [6.074, 1.857, 14.131]]}, "notes_on_the_results": {"known_limit": "Where our DFT code holds a lanthanide's 4f shell in the core, it uses pslibrary's PAW files with an added f projector. That projector was set by agreement with VASP, so a repeat in VASP isn't wholly independent. "}, "run_times": ["melt and quench of 2 cells with the learned potential PET-MAD, 64 runs (157 atoms): 1,991 to 5,179 s each on 4 vCPUs (AMD EPYC, Intel Xeon).", "r²SCAN relaxation in our DFT code, 126 runs (157 atoms): 367 to 2,082 s each on 16 vCPUs (AMD EPYC, Intel Xeon).", "HSE06 single point in our DFT code, 4 runs (157 atoms): 545 to 947 s each on 16 vCPUs (AMD EPYC)."]}